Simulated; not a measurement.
{"formula": "Cs3Mn2Cl2F5", "space_group": "I4/mmm", "property": "orbital make-up of the electronic states", "method": {"name": "r²SCAN+U (U = 1.7 eV on Mn), with Löwdin's projections of the states", "program": "our DFT code", "known_error": "In our tests on eleven compounds of Cr to Ni, VASP's U, which acts on other orbitals than our DFT code's, gave the d states 1 to 9 points more of the valence edge, in one made the lowest empty state another band's, and moved the d states' centre up by up to 0.4 eV and the anion's p down by up to 0.6 in the five where those were compared, while another choice of orbitals often changes a share by 10 to 60% of itself."}, "notes": ["Our DFT code projects the states on free atoms' orbitals, made orthogonal by Löwdin's method, and our own script averages over energy, so counts and shares are approximate.", "A shell's centre is the mean energy of the middle 80% of its filled states, over all its element's atoms, and its marks are the means around their 10% and 90% points. Its count includes its share of the bonds, so a formally empty shell has one too.", "What a shell has below the lowest energy that is counted, as in the 2s bands of N, O and F, is left out, so its count can be short.", "Energies are from the valence-band top, and states are counted down to −12 eV, or −17 for Cs 5p. A shell may have gaps between its marks, so its centre is a mean and needn't be a level. Weight in a distant band can pull a mark far out, and the centre too.", "The U lowers the filled states of the shell that it acts on and raises the empty ones, so these figures depend on its size.", "The shares of the highest filled and the lowest empty state are means over any states that are degenerate with them. Those within 0.3 eV can differ, since a flatter band nearby can outweigh that state.", "The empty d shell of Cs isn't projected on, so the other atoms' shares take in part of that weight.", "These states are calculated without spin–orbit coupling, which would split Cs 5p.", "The remaining notes are on the crystal's structure and ground state.", "In our tests on five chlorides and bromides, the gap in r²SCAN with a U was up to 1.5 eV too narrow. We have tested no fluoride, whose gap may be several eV too narrow.", "r²SCAN+U can choose the wrong magnetic order, or give one to a crystal that really has none."], "caution": "Some of these results are doubtful; see the notes after them.", "values": {"filled_shells": {"Cs 5p": {"electrons_per_atom": 6.0, "centre_eV": -6.03, "lower_mark_eV": -6.4, "upper_mark_eV": -4.5}, "Mn 3d": {"electrons_per_atom": 5.1, "centre_eV": -1.85, "lower_mark_eV": -4.0, "upper_mark_eV": -0.3}, "Cl 3p": {"electrons_per_atom": 5.7, "centre_eV": -1.44, "lower_mark_eV": -3.2, "upper_mark_eV": -0.6}, "F 2p": {"electrons_per_atom": 5.8, "centre_eV": -2.86, "lower_mark_eV": -4.5, "upper_mark_eV": -1.6}}, "shares_within_0.3_eV_of_the_valence_band_top_percent": {"Mn 3d": 53, "Cl 3p": 25, "F 2p": 18, "the rest": 4}, "shares_within_0.3_eV_of_the_conduction_band_bottom_percent": {"Cl 3p": 2, "F 2p": 2, "Mn 3d": 2, "the rest": 95}, "shares_of_the_highest_filled_state_percent": {"Mn 3d": 52, "Cl 3p": 26, "F 2p": 19, "the rest": 3}, "shares_of_the_lowest_empty_state_percent": {"Cl 3p": 2, "Mn 3d": 1, "F 2p": 1, "the rest": 97}}, "structure": {"cell": {"a": 4.556, "c": 24.815}, "sites": [["Cs", "2a", 0, 0, 0], ["Cs", "4e", 0, 0, 0.1689], ["Mn", "4e", 0, 0, 0.4159], ["Cl", "4e", 0, 0, 0.3147], ["F", "2b", 0, 0, 0.5], ["F", "8g", 0, 0.5, 0.0833]], "relaxed_in": "r²SCAN+U (U = 1.7 eV on Mn)", "starting_structure": "a calculated one from the Alexandria database"}, "ground_state": {"method": "r²SCAN+U", "program": "our DFT code", "energy_above_hull_meV_per_atom": 54, "magnetic_order": "antiferromagnetic"}, "repeats": [{"of": "the analysis of the shells", "report": ["Our own script projected VASP's r²SCAN+U states of our DFT code's structure on free atoms' orbitals, made orthogonal by Löwdin's method, so counts and shares are approximate.", "Filled states per atom, of the shells that this analysis covers, with their centre, and in brackets their mean energies around the 10% and the 90% mark: Cs 5p, 6.0 electrons at −6.18 eV (−6.52 to −4.62); Mn 3d, 5.1 electrons at −1.60 eV (−3.84 to −0.23); Cl 3p, 5.7 electrons at −1.60 eV (−3.27 to −0.78); F 2p, 5.8 electrons at −3.03 eV (−4.63 to −1.82).", "Energies are from the valence-band top, and states are counted down to −12 eV, or −17 for Cs 5p. A shell may have gaps between its marks, and a little weight in a distant band can pull either one far out.", "The highest energy at which Cs 5p holds most of the states is −5.80 eV, and the next band begins 0.60 eV above that.", "VASP's U acts on other orbitals than our DFT code's. In our tests on eleven crystals it gave the metal's d states 1 to 9 percentage points more of the valence edge, and in one the lowest empty state was another band's. It put the d states' centre up to 0.4 eV higher in the five where that was compared, and in two of those the anion's p centre 0.3 to 0.6 eV lower."]}, {"of": "the analysis of the band edges", "report": ["Our own script projected VASP's r²SCAN+U states of our DFT code's structure on free atoms' orbitals, made orthogonal by Löwdin's method, so counts and shares are approximate.", "States within 0.3 eV of the valence-band top: 58% Mn 3d, 22% Cl 3p, 16% F 2p and 3% in other orbitals. The highest filled state itself is 57% Mn 3d, 22% Cl 3p, 18% F 2p and 3% in other orbitals.", "States within 0.3 eV of the conduction-band bottom: 2% Mn 3d, 2% Cl 3p, 1% F 2p and 94% in other orbitals. The lowest empty state itself is 2% Cl 3p, 1% Mn 3d, 1% F 2p and 97% in other orbitals.", "The analysis covers only Mn 3d, Cl 3p and F 2p, so any other shell, such as the s of Cs and Mn, counts among the other orbitals, however large its part.", "VASP's U acts on other orbitals than our DFT code's. In our tests on eleven crystals it gave the metal's d states 1 to 9 percentage points more of the valence edge, and in one the lowest empty state was another band's. It put the d states' centre up to 0.4 eV higher in the five where that was compared, and in two of those the anion's p centre 0.3 to 0.6 eV lower."]}], "notes_on_the_results": {"notes": ["The highest energy at which Cs 5p holds most of the states is −5.62 eV, and the next band begins 0.55 eV above that.", "The rest of the states lies in shells that aren't named, such as most elements' outer s, or in no orbital, as between the atoms. At the conduction-band bottom it is so large that the named shells are a poor description. Most metals' empty p shells aren't projected on, so their neighbours' counts and shares take in part of that weight."]}, "run_times": {"this_property": ["Our DFT code, r²SCAN+U single point with density of states (24 atoms, 4×4×4 k-mesh, 9×9×9 k-mesh for the density of states, spin-polarised): 2.5 min on 16 vCPUs (Intel Xeon)."]}}